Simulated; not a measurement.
{"series": "Crystals in Pm-3m with 1 Ag and 1 X in the primitive cell (further candidates)", "what_changes": "the element X, and at times its site or the structure's type", "about": "These values are gathered from the members' own records, and the series may have further members that aren't given here. A pair of members is compared in the methods that have both. The methods disagree on it if two put it in opposite orders, each by more than any stated margin, and it's otherwise too close to tell if one is within that margin. Signs are counted likewise. A percentage is null where the mean size is within the margin. Agreement between methods doesn't show that they're right.", "quantities": [{"quantity": "the mean ρλ at 295 K, in 1e-16 Ω m²", "methods_and_checks": ["Plane-wave PAW DFT in our DFT code, on perfect crystals, each at its functional's own 0 K lattice."], "members": [{"member": "LiAg (space group Pm-3m)", "r²SCAN": 9.72, "PBEsol": 9.33, "RPBE": 10.6, "r²SCAN with spin–orbit coupling": 9.87, "LAK": 9.51, "TASK": 10.1, "HSE06": 9.59}, {"member": "MgAg (space group Pm-3m)", "r²SCAN": 9.23, "PBEsol": 9.08, "RPBE": 9.48, "r²SCAN with spin–orbit coupling": 9.28, "LAK": 9.22, "TASK": 9.41, "HSE06": 9.17}, {"member": "ScAg (space group Pm-3m)", "note": "In HSE06 the program warned of a possible lower state, with a gap or unpaired spins, though true metals can get that warning too. A search of the primitive cell found none.", "r²SCAN": 9.86, "PBEsol": 10.1, "RPBE": 10.7, "r²SCAN with spin–orbit coupling": 9.95, "LAK": 9.53, "TASK": 9.7, "HSE06": 9.4}, {"member": "AgZn (space group Pm-3m)", "r²SCAN": 8.14, "PBEsol": 8.02, "RPBE": 8.48, "r²SCAN with spin–orbit coupling": 8.16, "LAK": 8.22, "TASK": 8.11, "HSE06": 8.18}, {"member": "AgCd (space group Pm-3m)", "note": "Its lattice has imaginary harmonic phonons at 295 K in r²SCAN, PBEsol, RPBE and r²SCAN with spin–orbit coupling, of up to 2.2i meV. Whether the real crystal keeps this structure wasn't calculated.", "r²SCAN": 9.09, "PBEsol": 8.91, "RPBE": 9.43, "r²SCAN with spin–orbit coupling": 9.09, "LAK": 9.13, "TASK": 9.03, "HSE06": 9.17, "r²SCAN in VASP": 9.08}], "agreement": {"margin": 0.05, "all methods": {"on_each_member's_sign": {"agree": 5, "disagree": 0}, "on_each_pair's_order": {"agree": 8, "disagree": 1, "too_close_to_tell": 1}}, "PBEsol against r²SCAN": {"on_each_member's_sign": {"agree": 5, "disagree": 0}, "on_each_pair's_order": {"agree": 10, "disagree": 0}, "mean_difference": -0.12, "mean_absolute_difference_as_percent_of_the_mean_size": 2.3, "mean_absolute_difference_in_changes_between_members_as_percent_of_their_mean_size": 32.4}, "RPBE against r²SCAN": {"on_each_member's_sign": {"agree": 5, "disagree": 0}, "on_each_pair's_order": {"agree": 9, "disagree": 0, "too_close_to_tell": 1}, "mean_difference": 0.53, "mean_absolute_difference_as_percent_of_the_mean_size": 5.8, "mean_absolute_difference_in_changes_between_members_as_percent_of_their_mean_size": 43.2}, "r²SCAN with spin–orbit coupling against r²SCAN": {"on_each_member's_sign": {"agree": 5, "disagree": 0}, "on_each_pair's_order": {"agree": 10, "disagree": 0}, "mean_difference": 0.062, "mean_absolute_difference_as_percent_of_the_mean_size": 0.7, "mean_absolute_difference_in_changes_between_members_as_percent_of_their_mean_size": 9.1}, "LAK against r²SCAN": {"on_each_member's_sign": {"agree": 5, "disagree": 0}, "on_each_pair's_order": {"agree": 9, "disagree": 0, "too_close_to_tell": 1}, "mean_difference": -0.086, "mean_absolute_difference_as_percent_of_the_mean_size": 1.5, "mean_absolute_difference_in_changes_between_members_as_percent_of_their_mean_size": 26.3}, "TASK against r²SCAN": {"on_each_member's_sign": {"agree": 5, "disagree": 0}, "on_each_pair's_order": {"agree": 9, "disagree": 1}, "mean_difference": 0.062, "mean_absolute_difference_as_percent_of_the_mean_size": 1.8, "mean_absolute_difference_in_changes_between_members_as_percent_of_their_mean_size": 32.4}, "HSE06 against r²SCAN": {"on_each_member's_sign": {"agree": 5, "disagree": 0}, "on_each_pair's_order": {"agree": 8, "disagree": 1, "too_close_to_tell": 1}, "mean_difference": -0.106, "mean_absolute_difference_as_percent_of_the_mean_size": 1.7, "mean_absolute_difference_in_changes_between_members_as_percent_of_their_mean_size": 30.7}}}, {"quantity": "the bulk's mean phonon-limited resistivity at 295 K, in µΩ cm", "methods_and_checks": ["Plane-wave PAW DFT in our DFT code, on perfect crystals, each at its functional's own 0 K lattice. The linearised Boltzmann equation was solved with harmonic phonons and their couplings from density-functional perturbation theory. It leaves out thermal expansion, anharmonicity, defects, and scattering by other electrons or by spins. A mean resistivity is that of the mean conductivity. A mean free path is the Fermi surface's ρλ over the resistivity, unless it's weighted by the current. This method missed its lab check. At room temperature the main method differed from the measured phonon-limited resistivities of 10 compounds by a factor of 1.6 on average (7 too low). Studies of one compound can differ by 70%. It differed from 16 less certain values, most of which include defects' resistance, by a factor of 1.9 on average (15 too low)."], "members": [{"member": "LiAg (space group Pm-3m)", "r²SCAN": 7.54, "PBEsol": 7.14, "RPBE": 7.34, "r²SCAN with spin–orbit coupling": 7.74}, {"member": "MgAg (space group Pm-3m)", "r²SCAN": 3.67, "PBEsol": 3.68, "RPBE": 3.94, "r²SCAN with spin–orbit coupling": 3.73}, {"member": "ScAg (space group Pm-3m)", "r²SCAN": 19.2, "PBEsol": 21.1, "RPBE": 18.4, "r²SCAN with spin–orbit coupling": 20.2}, {"member": "AgZn (space group Pm-3m)", "r²SCAN": 5.37, "PBEsol": 5.23, "RPBE": 7.18, "r²SCAN with spin–orbit coupling": 5.45}, {"member": "AgCd (space group Pm-3m)", "note": "Its lattice has imaginary harmonic phonons at 295 K in r²SCAN, PBEsol, RPBE and r²SCAN with spin–orbit coupling, of up to 2.2i meV. Whether the real crystal keeps this structure wasn't calculated."}], "agreement": {"margin": 0.05, "all methods": {"on_each_member's_sign": {"agree": 4, "disagree": 0}, "on_each_pair's_order": {"agree": 6, "disagree": 0}}, "PBEsol against r²SCAN": {"on_each_member's_sign": {"agree": 4, "disagree": 0}, "on_each_pair's_order": {"agree": 6, "disagree": 0}, "mean_difference": 0.343, "mean_absolute_difference_as_percent_of_the_mean_size": 6.8, "mean_absolute_difference_in_changes_between_members_as_percent_of_their_mean_size": 14.5}, "RPBE against r²SCAN": {"on_each_member's_sign": {"agree": 4, "disagree": 0}, "on_each_pair's_order": {"agree": 6, "disagree": 0}, "mean_difference": 0.27, "mean_absolute_difference_as_percent_of_the_mean_size": 8.6, "mean_absolute_difference_in_changes_between_members_as_percent_of_their_mean_size": 17.0}, "r²SCAN with spin–orbit coupling against r²SCAN": {"on_each_member's_sign": {"agree": 4, "disagree": 0}, "on_each_pair's_order": {"agree": 6, "disagree": 0}, "mean_difference": 0.335, "mean_absolute_difference_as_percent_of_the_mean_size": 3.7, "mean_absolute_difference_in_changes_between_members_as_percent_of_their_mean_size": 6.0}}}, {"quantity": "the mean resistivity of a 10 nm square line with diffuse walls at 295 K, in µΩ cm", "methods_and_checks": ["Plane-wave PAW DFT in our DFT code, on perfect crystals, each at its functional's own 0 K lattice. Each film or square line is a flawless single crystal at 295 K, with the bulk's bands, and with walls that are assumed to scatter every electron diffusely. Grain boundaries, liners, surface states and confinement are left out, so the narrowest widths only show that model's limit. It's solved in the relaxation-time approximation, in which each state takes the transport time of the nearest patch of the Fermi surface in the bulk's full Boltzmann solution for scattering by phonons. A mean is over 192 evenly spread orientations, as for long grains in series. This model passed its lab check on elemental metals' films. With diffuse faces the main method differed from 16 measured rises in resistivity of thin single-crystal films, of 6 elemental metals and nearly all from one laboratory, by 39% on average (12 too low), where our limit for passing is 50%, and gave about half of the one magnet's. It differed from 12 less certain values by a factor of 1.5 on average. An earlier study of this model missed a stricter limit on more films. Lines are unchecked. No compound has a firm check."], "members": [{"member": "LiAg (space group Pm-3m)", "r²SCAN": 17.5, "PBEsol": 16.8, "RPBE": 17.9, "r²SCAN with spin–orbit coupling": 17.9}, {"member": "MgAg (space group Pm-3m)", "r²SCAN": 12.8, "PBEsol": 12.7, "RPBE": 13.3, "r²SCAN with spin–orbit coupling": 12.9}, {"member": "ScAg (space group Pm-3m)", "r²SCAN": 28.6, "PBEsol": 30.7, "RPBE": 28.8, "r²SCAN with spin–orbit coupling": 29.6}, {"member": "AgZn (space group Pm-3m)", "r²SCAN": 13.3, "PBEsol": 13.0, "RPBE": 15.3, "r²SCAN with spin–orbit coupling": 13.4}], "agreement": {"margin": 0.2, "all methods": {"on_each_member's_sign": {"agree": 4, "disagree": 0}, "on_each_pair's_order": {"agree": 6, "disagree": 0}}, "PBEsol against r²SCAN": {"on_each_member's_sign": {"agree": 4, "disagree": 0}, "on_each_pair's_order": {"agree": 6, "disagree": 0}, "mean_difference": 0.25, "mean_absolute_difference_as_percent_of_the_mean_size": 4.4, "mean_absolute_difference_in_changes_between_members_as_percent_of_their_mean_size": 16.7}, "RPBE against r²SCAN": {"on_each_member's_sign": {"agree": 4, "disagree": 0}, "on_each_pair's_order": {"agree": 6, "disagree": 0}, "mean_difference": 0.775, "mean_absolute_difference_as_percent_of_the_mean_size": 4.3, "mean_absolute_difference_in_changes_between_members_as_percent_of_their_mean_size": 10.7}, "r²SCAN with spin–orbit coupling against r²SCAN": {"on_each_member's_sign": {"agree": 4, "disagree": 0}, "on_each_pair's_order": {"agree": 6, "disagree": 0}, "mean_difference": 0.4, "mean_absolute_difference_as_percent_of_the_mean_size": 2.2, "mean_absolute_difference_in_changes_between_members_as_percent_of_their_mean_size": 5.8}}}]}